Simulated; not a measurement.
{"fragment": "SiCl4", "formula": "SiCl4", "covered_by": "Cl*, 10 in the cell, or 8.1 a nm²", "face": "tetragonal MoSi₂(112)", "about": "Part of a network of reactions for the thermal atomic layer deposition of MoSi2 on itself. The slab was cut from the crystal at rev-vdW-DF2's lattice (a = 3.215, c = 7.867 Å), and is 8.3 Å thick, with its lowest 57% of atoms held and Si outermost. In rev-vdW-DF2 it had the lowest surface energy of 19 endings of 9 low-index faces that aren't polar, each in its smallest cell, at chemical potentials midway between those of the film's equilibria with its two neighbouring solids. In rev-vdW-DF2's tests of this slab with Cl, CO and an adatom, a finer k-mesh than the energies' moved an energy of adsorption by up to 0.02 eV (1.8%), a wider cell (where the site was the same) by 0.03 eV (2.3%), and more held layers by 0.09 eV (7.4%), where the percentages are of those energies' mean size. Its outer atoms shift off their symmetric places, in patterns that lie within 0.02 eV a cell of one another. The film is taken to be this form of the crystal, though it may grow in another, or be amorphous.", "method": "Plane-wave PAW DFT in our DFT code. rev-vdW-DF2 made the structures and vibrations, from starts that learned potentials proposed, and r²SCAN+rVV10, optB88-vdW and RPBE are single points on those structures. optB88-vdW is close kin to rev-vdW-DF2, so their agreement shows little. RPBE has no dispersion, so it binds large fragments too weakly, to the slab and to each other. A star marks what is adsorbed. Energies are electronic, with no zero-point energy unless they say so. PET-MAD ran with D3 dispersion. The slab is Mo24Si60, with its lowest 48 atoms held, in a cell of 1.24 nm² by 30 Å, with a dipole correction. Its k-mesh is 2×2 shifted for structures and 3×3 for energies, which are extrapolated from a Gaussian smearing of 0.2 eV. Each energy had a search for lower electronic states. rev-vdW-DF2's also tested for a magnet, and the other methods have spin only where it found one. In a bond or a structure the slab's atoms are marked (s) and the layer's (l), and z is from the slab's highest atom under the layer alone. Atoms count as bonded within 1.22 times the sum of their covalent radii plus 0.1 Å, and hollows of different stacking aren't told apart. Wavenumbers are with the slab held still, so by the reduced mass the stretch of a bond to one of its atoms is too low, by up to about half where that atom is much the lighter. The layer is held still too, so the stretch of a heavy atom's bond to one of its light atoms can be several times too low. The layer's copies are spectators, and whatever the equation names is added to them. Every structure has that same count, which stay whole on the slab but are arranged anew, and its energy is taken against the layer alone, as its own search arranged it, which needn't be the lowest way. What is added can squeeze the spectators into the rest of a small cell, which can cost more than on a wide face at this coverage. Only a metal atom that is added, bare or in a complex, may bond to spectators, and not if one of its ligands is their like. Any other bond to one counts as another species, and so as another step. Whether such a layer would form, or last at a process's temperature, isn't tested here.", "the_layer_alone_in_rev-vdW-DF2": {"copies_by_their_bonds": {"Cl to 1 Si": 7, "Cl to 1 Mo and 1 Si": 3}, "it_rebuilds_the_face": "It moves atoms of the slab by up to about 1.3 Å."}, "known_errors": ["Against 9 binding energies of H, O and small molecules on Ru, Rh and Ir, derived from measurements, the mean absolute error was 0.33 eV (29% of the mean size) in rev-vdW-DF2, 0.49 (43%) in r²SCAN+rVV10, 0.33 (29%) in optB88-vdW and 0.29 (25%) in RPBE. In rev-vdW-DF2, all of them were too strong. RPBE's error is mostly that of NH₃ and two alkanes, which it binds too weakly or not at all. In rev-vdW-DF2, 7 differences between them of over 0.2 eV (0.61 on average) were 25% off, and 100% had the right sign. So rev-vdW-DF2 missed our pass mark (0.2 eV and 25%, with differences under 50% off and 85% right in sign). Trends between faces are barely tested. No measured case had a halogen, a precursor or a large ligand, or was on Mo or a compound.", "That check is of clean faces. Among spectators only two values were checked, water's binding among O on Ru and CO's barrier to burning among O on Rh (with 0.44 of a layer, against the measured 0.5), and the mean absolute error was 0.18 eV (20% of the mean size) in rev-vdW-DF2, 0.33 (37%) in r²SCAN+rVV10, 0.18 (21%) in optB88-vdW and 0.27 (30%) in RPBE. These are too few for a pass.", "A lower arrangement may exist. A fragment that is no step's reactant has seldom had such a start.", "Of 161 random states and tops on covered faces, a search twice as long from another seed found one lower by over 0.1 eV for 29 (18%), by 1.12 eV at most, and only a higher one for 25. It found one for 1 of the 2 that had none.", "In 14 random cases with no spin in the narrower cells, VASP's r²SCAN+rVV10 gave the saddles' heights over their two ends within 0.008 eV of this program's on average (1.0% of their mean size), and 0.04 eV at worst."], "search": "The learned potential PET-MAD relaxed 112 starts, and then 64 changes to the lowest. The starts brought the free molecule down onto the layer or into a hole in it, or took its poses from the clean face, so a lower form may lie behind a barrier. Some were set aside, as one of the slab's atoms left its site (3 starts). Another learned potential relaxed the lowest again. DFT relaxed 5 of the proposed structures.", "reaction": "SiCl4(g) → SiCl4*", "its_energy_eV": {"covered": {"rev-vdW-DF2": -0.36, "r²SCAN+rVV10": -0.37, "optB88-vdW": -0.51, "RPBE": 0.17, "range": "0.68 eV, 193% of their mean size (0.15 eV without RPBE)", "signs": "differ, but only by RPBE's"}, "clean": {"rev-vdW-DF2": -0.41, "r²SCAN+rVV10": -0.42, "optB88-vdW": -0.52, "RPBE": 0.23}}, "rise_from_the_clean_face_eV": {"rev-vdW-DF2": 0.05, "r²SCAN+rVV10": 0.06, "optB88-vdW": 0.01, "RPBE": -0.05, "range": "0.11 eV, of values near zero (0.05 eV without RPBE)", "signs": "differ, but only by RPBE's"}, "in_rev-vdW-DF2": {"bonded": "it lies clear of the slab", "bonded_on_the_clean_face": "no bond to the slab", "bonds_to_the_slab_Å": "none, and the nearest contact is 4.73 Å", "own_bonds_Å": {"Cl1–Si2": 2.04, "Si2–Cl3": 2.04, "Si2–Cl4": 2.04, "Si2–Cl5": 2.03}, "bader_charge_e": 0.01, "bader_charges_e": {"Cl1": -0.71, "Si2": 2.87, "Cl3": -0.71, "Cl4": -0.72, "Cl5": -0.71}, "work_function_eV": {"the_layer_alone": 5.7, "with_it": 5.63}, "wavenumbers_cm-1": "9 12 20 26 35 43 139 141 206 207 208 395 580 586 593", "to_the_nearest_spectators_Å": ["Cl3–Cl(l) 3.52", "Cl4–Cl(l) 3.64", "Cl1–Cl(l) 3.69"], "structure_Å": "Cl1 0.00 0.00 4.86; Si2 0.25 1.98 4.48; Cl3 -1.46 2.75 3.69; Cl4 1.80 2.23 3.17; Cl5 0.68 2.96 6.21; Cl(l) -0.34 3.31 0.40; Cl(l) 2.67 0.17 0.30; Cl(l) -1.32 -0.49 1.45"}, "doubts": ["Some of these results are doubtful; see the notes after them."], "notes_on_the_results": {"doubts": ["SiCl4*, with the layer, moves an atom of the slab by about 1.35 Å, so it doesn't simply lie on the face as that was cut."]}, "run_times": ["a search for a fragment's layers with the learned potential PET-MAD (102 atoms): 1,778 s on 16 vCPUs (AMD EPYC).", "anneals by molecular dynamics, and relaxations with a learned potential, and not DFT (94 atoms): 93 s on one shared H100.", "relaxations with a learned potential, and not DFT, 2 runs (94 to 99 atoms): 1 s each on one shared H100.", "rev-vdW-DF2 relaxation of a slab in our DFT code, 9 runs (94 to 99 atoms): 45 to 357 s each on 16 vCPUs (AMD EPYC, Intel Xeon).", "rev-vdW-DF2 single point on a slab in our DFT code, with a search for lower electronic states, 4 runs (94 to 99 atoms): 104 to 918 s each on 16 vCPUs (AMD EPYC, Intel Xeon).", "a search for a fragment's poses with the learned potential PET-MAD (89 atoms): 481 s on 16 vCPUs (AMD EPYC).", "a search for a fragment's poses among spectators with the learned potential PET-MAD (99 atoms): 520 s on 16 vCPUs (AMD EPYC).", "r²SCAN+rVV10 single point on a slab in our DFT code, with a search for lower electronic states, 2 runs (94 to 99 atoms): 311 to 335 s each on 16 vCPUs (Intel Xeon).", "optB88-vdW single point on a slab in our DFT code, with a search for lower electronic states, 2 runs (94 to 99 atoms): 42 to 55 s each on 16 vCPUs (AMD EPYC).", "RPBE single point on a slab in our DFT code, with a search for lower electronic states, 2 runs (94 to 99 atoms): 34 to 51 s each on 16 vCPUs (AMD EPYC, Intel Xeon).", "rev-vdW-DF2 force constants of an adsorbate by finite differences in our DFT code (99 atoms): 1,239 s on 16 vCPUs (Intel Xeon)."]}